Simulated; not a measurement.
{"formula": "CaRh3C", "space_group": "Pm-3m", "property": "Bader charges", "method": {"name": "r²SCAN, with Bader's analysis of the density", "program": "our DFT code", "known_error": "In our tests on over 100 crystals, our DFT code's and VASP's mean charges of an element differed by 0.01 e in the median, and by about 0.3 e at most, in perchlorates, where our DFT code's match a calculation with all the electrons."}, "notes": ["A Bader charge is not an oxidation state: in a salt it's usually smaller, and in an alloy it also counts how the atoms share the space.", "Our own script averages the atoms' charges, and gives any maximum of the density on a bond between two like atoms of a non-metal or metalloid to those atoms.", "Electrons between the atoms, as in an electride, count as an atom's unless the density has a maximum there."], "caution": "The crystal's structure or ground state is in some doubt; see the notes after the results.", "structure": {"cell": {"a": 4.133}, "sites": [["Ca", "1a", 0, 0, 0], ["Rh", "3c", 0, 0.5, 0.5], ["C", "1b", 0.5, 0.5, 0.5]], "relaxed_in": "r²SCAN", "starting_structure": "a calculated one, made by putting other elements into a structure from the Materials Project or the Crystallography Open Database and relaxing it with the learned potential PET-OMat"}, "values": {"mean_charges_e": {"Ca": 1.32, "Rh": -0.17, "C": -0.82}, "mean_basin_volumes_Å3": {"Ca": 11.2, "Rh": 17.2, "C": 7.7}}, "ground_state": {"method": "r²SCAN", "program": "our DFT code", "energy_above_hull_meV_per_atom": 0, "magnetic_order": "ferromagnetic", "kind_of_order_is_decided_in_this_method": false}, "notes_on_the_results": {"notes": ["The remaining notes are on the crystal's structure and ground state.", "The magnetic order is undecided, since the lowest states are too close to rank with confidence. DFT often gives a metal weak moments that the real one lacks, so this one's may not be real."]}, "run_times": {"this_property": ["Our DFT code, r²SCAN single point with Bader charges (5 atoms, 1,372 k-points, spin-polarised): 34 s on 4 vCPUs (AMD EPYC)."]}}